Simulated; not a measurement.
{"material": "amorphous SiO₂/largely crystalline HfO₂ with an oxide layer of 50% Ge and 50% Zr", "family": "dipole layers between amorphous silica and largely crystalline hafnia", "design": {"dopant": "Ge", "codopant": "Zr", "share": 50}, "added_cations_1e14_per_cm2": {"Ge": 3.63, "Zr": 3.63}, "method": "Learned potentials made this structure. NEP89 quenched the two films, and PET-MAD relaxed them, and then, with every mass set to 25 u, melted the middle of the stack at 5000 K, held it at 3200 K for 4.5 ps, cooled it to 1400 K in 9 ps and then to 100 K, and relaxed it. r²SCAN at 500 eV (PAW, Γ point, dipole correction) then relaxed it for up to 12 steps, towards 0.12 eV/Å. Atoms tagged 0 stayed where the potentials put them, and those tagged 2 moved as one body. The undoped stacks' and crystalline oxides' values were calculated beforehand in the DFT code, with the same PAW files. A threshold shift is the vacuum step of a blank, which is the same stack with a layer of HfO₂, less this stack's.", "check_against_measurements": "This method missed its check: for six elements, differences between mean shifts were 0.32 V off, where 0.25 was allowed and predicting no change gives 0.44. That supports a large change's direction, and not its size. The other quantities are unchecked. No measured shift was compared for Ge. No measured shift was compared for Zr.", "limits": "There is no silicon channel, gate metal or fixed charge, and the layer was put at the interface by hand. The potentials have no explicit long-range electrostatics. PET-MAD's energies favour large dipoles more than r²SCAN's do, so it probably exaggerates differences between layers. The slab's free faces can set its gap. The melt's height is fixed by an assumed volume for each oxide, which the added thickness mostly repeats.", "note": "This is one small glass. Its step scatters from glass to glass by 0.6 to 1.2 V, depending on the layer, so only the mean of many is a prediction. A state's shares are as the DFT code divides it among the atoms, and another division would give other shares.", "zero_of_the_shifts": "The blank only adds HfO₂ to HfO₂, which should shift nothing, yet its vacuum step lies 0.26 ± 0.05 V from that of the stack with no layer, for an unknown cause. So the zero of these shifts is unsure by about that much, and those from the blank were mostly more negative than the measured ones. This layer's mean shift is negative from the blank and positive from the stack with no layer, so the calculation doesn't show which way it moves a threshold.", "threshold_shift_of_all_cells_V": {"mean": -0.046, "standard_error": 0.062, "cells": 127, "mean_from_the_stack_with_no_layer": 0.218}, "r2SCAN": {"vacuum_step_hafnia_less_silica_eV": -1.642, "slab_gap_eV": 4.429, "highest_filled_state_shares": {"Si": 0.0, "O": 0.96, "Hf": 0.04, "Ge": 0.0, "Zr": 0.0}, "lowest_empty_state_shares": {"Si": 0.02, "O": 0.4, "Hf": 0.15, "Ge": 0.11, "Zr": 0.33}, "threshold_shift_V": 0.037, "largest_force_left_eV_per_angstrom": 0.118, "dopants": {"Ge": {"effective_coordination_number": 4.45, "oxygen_bond_angstrom": 1.791, "share_of_its_oxygens_on_Si": 0.35, "share_of_its_oxygens_on_Hf": 0.53}, "Zr": {"effective_coordination_number": 4.74, "oxygen_bond_angstrom": 2.056, "share_of_its_oxygens_on_Si": 0.28, "share_of_its_oxygens_on_Hf": 0.56}}, "Si_O_Si_bridges": 40, "oxygens_on_one_Si": 15, "O_O_bonds": 0}, "structure_from_the_learned_potentials": {"cell_angstrom": [10.5, 10.5, 29.0], "elements": "Si Si O O Si O O Si O Si Si Si O O O O Si Si O O O O Si O O O O O Si O Si O O O O O Si O Si O Si O O O O O O O O O Si O Si Si Si Si O Si O O O O O Si Si O O O O O O Si O Hf O Hf O O O O O O O O O Hf O Hf Hf O O O O O O Hf Hf O Hf Hf O O O O O O Hf Hf O Hf Hf Hf O O Hf O Hf O O Hf O Hf O O Hf Hf O Hf O O O O O O Hf O O O O Hf O Hf O O Ge O O O O O O O O O Ge Zr O O O Ge O O O Zr Ge Zr Zr O", "tags": "011000010001101000101101010110100101011010111000000101110001111011010101222121111121211212211212111121122221112122212222222212112221112211221111111111111111111111111111", "positions_angstrom": [[4.136, 7.156, 6.317], [7.006, 9.895, 11.667], [7.514, 2.576, 10.909], [8.192, 3.64, 8.635], [0.783, 10.255, 5.969], [3.46, 0.611, 9.001], [5.888, 6.121, 8.535], [4.729, 6.129, 11.685], [10.328, 5.417, 7.913], [1.398, 2.364, 6.462], [1.23, 7.497, 5.888], [8.659, 7.064, 14.979], [7.993, 9.138, 10.656], [1.045, 3.868, 6.038], [2.223, 3.264, 9.742], [9.166, 0.664, 8.834], [3.33, 0.616, 7.393], [4.938, 7.411, 8.932], [8.57, 6.062, 13.669], [4.761, 0.127, 6.854], [1.633, 2.18, 13.874], [7.259, 3.906, 13.661], [5.347, 4.935, 7.513], [3.152, 1.166, 11.558], [4.253, 4.158, 8.422], [7.789, 0.247, 12.925], [7.31, 9.97, 7.07], [1.08, 6.878, 10.075], [9.306, 9.354, 9.717], [4.71, 5.647, 6.197], [8.586, 3.561, 10.224], [0.608, 2.029, 7.843], [0.932, 1.259, 5.333], [1.103, 0.912, 10.085], [3.703, 7.352, 7.875], [3.869, 4.792, 11.146], [5.804, 9.42, 7.138], [4.928, 2.67, 10.265], [7.657, 5.163, 12.676], [8.168, 1.87, 6.688], [0.858, 2.361, 9.442], [9.794, 10.191, 6.565], [6.226, 0.422, 10.686], [5.86, 9.238, 12.599], [10.489, 9.218, 10.82], [0.265, 6.257, 5.444], [1.03, 7.616, 7.517], [5.348, 8.243, 6.07], [2.071, 10.156, 6.987], [5.714, 8.797, 8.642], [7.937, 3.423, 7.061], [10.145, 3.111, 10.187], [8.584, 0.428, 7.312], [2.588, 0.312, 10.34], [3.779, 3.728, 9.878], [1.27, 8.239, 11.026], [6.418, 3.913, 6.885], [10.377, 4.962, 6.351], [2.784, 7.264, 5.46], [4.606, 7.211, 10.482], [1.429, 7.734, 12.551], [8.516, 4.81, 11.304], [7.394, 3.635, 20.0], [0.256, 6.779, 8.682], [6.054, 1.951, 11.141], [4.046, 6.806, 12.957], [2.973, 2.084, 6.764], [9.487, 7.936, 8.878], [0.846, 8.879, 5.117], [2.512, 9.199, 10.584], [8.918, 4.305, 6.106], [3.341, 1.852, 17.009], [3.474, 0.231, 23.818], [10.093, 7.229, 22.355], [5.96, 1.98, 22.055], [8.659, 5.387, 19.759], [5.957, 5.479, 22.062], [9.464, 7.198, 20.262], [7.324, 2.469, 17.77], [10.059, 5.454, 18.285], [4.452, 7.15, 16.1], [8.444, 8.466, 14.199], [0.708, 8.978, 22.063], [4.398, 4.072, 14.079], [0.706, 5.48, 22.068], [0.712, 7.157, 17.483], [2.131, 8.445, 17.031], [2.18, 1.98, 23.447], [1.669, 0.369, 14.714], [8.722, 3.728, 23.823], [8.683, 1.985, 21.859], [4.558, 7.191, 20.271], [0.596, 0.507, 16.326], [3.436, 1.986, 21.863], [4.568, 0.237, 20.267], [10.093, 3.729, 22.352], [3.449, 1.852, 19.827], [5.721, 4.44, 16.294], [0.758, 3.809, 18.558], [8.527, 1.983, 19.614], [5.958, 8.978, 22.06], [2.167, 10.5, 19.507], [7.621, 0.266, 18.914], [3.434, 8.977, 21.866], [3.471, 3.729, 23.821], [8.68, 5.478, 21.867], [2.179, 5.478, 23.452], [3.456, 8.895, 19.705], [6.091, 1.855, 15.316], [8.706, 9.006, 19.65], [2.179, 8.978, 23.45], [0.602, 0.29, 18.258], [8.722, 0.232, 23.813], [8.72, 7.229, 23.825], [7.428, 8.978, 23.448], [8.209, 0.223, 15.74], [10.096, 0.23, 22.346], [6.281, 3.728, 23.873], [3.431, 5.478, 21.865], [7.43, 1.98, 23.444], [3.47, 7.228, 23.82], [4.846, 0.23, 22.349], [6.283, 0.231, 23.873], [1.031, 3.728, 23.879], [3.228, 5.664, 19.692], [7.428, 5.478, 23.45], [10.074, 2.106, 18.302], [3.597, 5.178, 16.105], [1.033, 0.23, 23.873], [1.03, 7.231, 23.883], [6.28, 7.23, 23.875], [9.844, 0.279, 20.164], [4.668, 1.929, 18.003], [7.396, 6.874, 15.98], [4.842, 3.729, 22.348], [8.682, 8.975, 21.865], [2.144, 3.893, 19.935], [5.474, 9.769, 15.841], [0.708, 1.981, 22.06], [4.843, 7.227, 22.349], [2.927, 8.929, 14.615], [5.985, 3.842, 18.486], [10.215, 8.901, 18.269], [7.271, 8.213, 18.598], [8.901, 10.118, 14.219], [3.192, 3.144, 16.116], [2.078, 7.285, 19.443], [3.719, 0.808, 14.074], [4.69, 3.565, 20.118], [7.074, 5.572, 18.521], [5.542, 1.959, 12.691], [6.262, 5.792, 12.081], [9.93, 3.76, 20.201], [4.578, 8.809, 18.032], [3.778, 8.881, 16.37], [5.575, 0.187, 14.004], [4.509, 5.419, 18.13], [1.985, 5.311, 17.553], [2.123, 2.077, 18.136], [2.63, 7.368, 13.781], [10.041, 7.043, 15.86], [3.154, 0.346, 16.472], [0.036, 10.282, 13.757], [6.794, 0.661, 17.024], [5.954, 3.548, 14.769], [6.127, 7.068, 17.461], [3.355, 2.486, 13.051], [2.262, 6.089, 14.889]]}, "structure_after_r2SCAN": {"cell_angstrom": [10.5, 10.5, 29.0], "elements": "Si Si O O Si O O Si O Si Si Si O O O O Si Si O O O O Si O O O O O Si O Si O O O O O Si O Si O Si O O O O O O O O O Si O Si Si Si Si O Si O O O O O Si Si O O O O O O Si O Hf O Hf O O O O O O O O O Hf O Hf Hf O O O O O O Hf Hf O Hf Hf O O O O O O Hf Hf O Hf Hf Hf O O Hf O Hf O O Hf O Hf O O Hf Hf O Hf O O O O O O Hf O O O O Hf O Hf O O Ge O O O O O O O O O Ge Zr O O O Ge O O O Zr Ge Zr Zr O", "tags": "011000010001101000101101010110100101011010111000000101110001111011010101222121111121211212211212111121122221112122212222222212112221112211221111111111111111111111111111", "positions_angstrom": [[4.136, 7.156, 6.317], [6.905, 9.776, 11.492], [7.504, 2.438, 10.882], [8.192, 3.64, 8.635], [0.783, 10.255, 5.969], [3.46, 0.611, 9.001], [5.888, 6.121, 8.535], [4.697, 6.082, 11.637], [10.328, 5.417, 7.913], [1.398, 2.364, 6.462], [1.23, 7.497, 5.888], [8.624, 6.869, 14.851], [7.946, 9.12, 10.492], [1.045, 3.868, 6.038], [2.198, 3.254, 9.68], [9.166, 0.664, 8.834], [3.33, 0.616, 7.393], [4.938, 7.411, 8.932], [8.561, 5.821, 13.602], [4.761, 0.127, 6.854], [1.45, 1.838, 13.905], [7.231, 3.696, 13.496], [5.347, 4.935, 7.513], [3.082, 1.328, 11.477], [4.253, 4.158, 8.422], [7.627, 0.07, 12.81], [7.31, 9.97, 7.07], [1.115, 6.886, 10.045], [9.308, 9.352, 9.65], [4.71, 5.647, 6.197], [8.559, 3.458, 10.204], [0.608, 2.029, 7.843], [0.932, 1.259, 5.333], [1.08, 0.876, 10.04], [3.703, 7.352, 7.875], [3.805, 4.819, 11.064], [5.804, 9.42, 7.138], [4.954, 2.708, 10.244], [7.599, 5.014, 12.594], [8.168, 1.87, 6.688], [0.847, 2.344, 9.434], [9.794, 10.191, 6.565], [6.083, 0.372, 10.633], [5.798, 8.993, 12.359], [10.463, 9.198, 10.775], [0.265, 6.257, 5.444], [1.03, 7.616, 7.517], [5.348, 8.243, 6.07], [2.071, 10.156, 6.987], [5.714, 8.797, 8.642], [7.937, 3.423, 7.061], [10.124, 3.044, 10.204], [8.584, 0.428, 7.312], [2.572, 0.337, 10.334], [3.752, 3.709, 9.863], [1.242, 8.234, 11.008], [6.418, 3.913, 6.885], [10.377, 4.962, 6.351], [2.784, 7.264, 5.46], [4.601, 7.216, 10.477], [1.317, 7.634, 12.51], [8.444, 4.731, 11.219], [7.276, 3.235, 19.735], [0.256, 6.779, 8.682], [6.002, 1.901, 11.126], [3.994, 6.722, 12.923], [2.973, 2.084, 6.764], [9.488, 7.916, 8.841], [0.846, 8.879, 5.117], [2.497, 9.245, 10.71], [8.918, 4.305, 6.106], [3.288, 1.477, 16.694], [3.332, -0.206, 23.495], [9.952, 6.792, 22.032], [5.818, 1.542, 21.731], [8.568, 4.983, 19.45], [5.816, 5.041, 21.739], [9.399, 6.768, 19.962], [7.252, 2.072, 17.533], [10.008, 5.07, 17.998], [4.331, 6.806, 15.917], [8.424, 8.232, 14.005], [0.566, 8.54, 21.739], [4.348, 3.946, 13.906], [0.564, 5.043, 21.745], [0.655, 6.761, 17.356], [2.22, 8.14, 17.233], [2.039, 1.543, 23.123], [1.497, -0.068, 14.481], [8.58, 3.291, 23.5], [8.541, 1.547, 21.536], [4.412, 6.772, 19.917], [0.439, -0.131, 16.085], [3.294, 1.549, 21.539], [4.463, -0.191, 19.944], [9.951, 3.292, 22.028], [3.346, 1.4, 19.521], [5.689, 4.078, 16.052], [0.669, 3.382, 18.25], [8.43, 1.592, 19.301], [5.816, 8.541, 21.736], [2.064, 10.164, 19.278], [7.524, -0.161, 18.631], [3.292, 8.54, 21.543], [3.33, 3.292, 23.498], [8.538, 5.041, 21.543], [2.038, 5.041, 23.128], [3.279, 8.428, 19.319], [5.939, 1.53, 15.12], [8.6, 8.592, 19.403], [2.038, 8.54, 23.127], [0.506, -0.15, 18.021], [8.58, -0.206, 23.49], [8.579, 6.792, 23.502], [7.287, 8.54, 23.124], [8.07, -0.079, 15.573], [9.955, -0.208, 22.023], [6.139, 3.291, 23.549], [3.289, 5.041, 21.542], [7.289, 1.543, 23.12], [3.329, 6.791, 23.496], [4.704, -0.208, 22.025], [6.141, -0.206, 23.549], [0.889, 3.29, 23.555], [3.108, 5.173, 19.409], [7.287, 5.04, 23.126], [10.007, 1.671, 17.99], [3.587, 4.834, 15.852], [0.892, -0.207, 23.55], [0.889, 6.794, 23.559], [6.139, 6.792, 23.552], [9.733, -0.123, 19.862], [4.607, 1.531, 17.692], [7.344, 6.705, 15.831], [4.701, 3.292, 22.024], [8.541, 8.538, 21.541], [1.978, 3.436, 19.679], [5.341, 9.421, 15.553], [0.567, 1.544, 21.736], [4.702, 6.79, 22.026], [2.671, 8.537, 14.629], [5.905, 3.451, 18.219], [10.138, 8.471, 18.062], [7.134, 7.742, 18.511], [8.771, 9.907, 14.041], [3.227, 2.701, 15.689], [1.884, 6.756, 19.289], [3.542, 0.36, 13.785], [4.542, 3.182, 19.809], [7.01, 5.154, 18.215], [5.461, 1.852, 12.678], [6.209, 5.695, 12.063], [9.792, 3.328, 19.863], [4.652, 8.53, 17.794], [3.718, 8.572, 16.201], [5.441, -0.113, 13.784], [4.442, 5.02, 17.86], [1.96, 4.871, 17.316], [2.067, 1.737, 17.781], [2.481, 7.048, 13.678], [10.018, 6.824, 15.709], [3.048, -0.037, 16.234], [-0.147, 10.12, 13.448], [6.617, 0.289, 16.829], [5.898, 3.211, 14.497], [6.019, 6.7, 17.278], [3.189, 2.269, 13.212], [2.135, 5.7, 14.699]]}, "run_times": ["melt and quench of 2 cells with the learned potential PET-MAD, 64 runs (168 atoms): 2,109 to 6,136 s each on 4 vCPUs (AMD EPYC, Intel Xeon).", "r²SCAN relaxation, 128 runs (168 atoms): 109 to 1,569 s each on 16 vCPUs (AMD EPYC, Intel Xeon).", "HSE06 single point, 4 runs (168 atoms): 424 to 1,477 s each on 16 vCPUs (AMD EPYC, Intel Xeon)."]}